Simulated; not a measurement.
{"film": "amorphous In–Ga–Zn oxide (In:Ga:Zn = 4:2:3)", "defect": "one added H", "method": "Plane-wave PAW DFT in VASP 6.6.1, with the potentials In_d, Ga_d_GW, Zn, O and H, at 450 eV, in a periodic amorphous cell of about 72 metal atoms, made self-consistent at the one k-point (¼, ¼, ¼). Each run begins with a rough one in PBEsol, which in a charged cell gives a BRMIX warning, as it starts from neutral atoms. Every run is a single point at a structure that r²SCAN relaxed in our DFT code, in a cell that a learned potential had quenched. A defect's structure is a minimum from a search about one site. It needn't be the lowest there, nor its charge the stable one. The cell has one defect for about 100 O, and a uniform background cancels any charge. Its O are matched to the perfect film's by the least movement, which also names any vacant site, and a distance from the defect is from the nearest of that site and its H. r²SCAN and LAK are meta-GGAs, and HSE06 is a screened hybrid. A quadrupole coupling, as NMR sees it, is C_Q = eQV_zz/h, where V_zz is the largest principal value in size of the electric field gradient at the nucleus, with the atoms at rest and no spin. η is that tensor's asymmetry, from 0 to 1, and near 1 the sign of C_Q means little. Q is 2.85783 for ²H, −25.58 for ¹⁷O, 772 for ¹¹⁵In, 107 for ⁷¹Ga and 122 for ⁶⁷Zn, in mb (Pyykkö, Mol. Phys. 116, 1328, 2018), the last good to 8%. The cores are frozen, so their polarisation is left out. The atoms described are any H, any hydroxyl's O, the nearest metal to any H on metal and, where electrons are trapped, the nearby metal or pair of metals whose spheres gain most s electrons in r²SCAN. Beside an H, those must also match the metals that hold the electrons in our DFT code. If that leaves no O or no metal, the most changed one is added, which is that within 4 Å whose 1s level the defect moves most, up or down. In, Ga and Zn count as bonded to O within 2.65, 2.35 and 2.5 Å, and to H within 2.45, 2.2 and 2.25, and H to O within 1.3.", "film's_making": "The film is modelled by 6 cubic, periodic and stoichiometric cells of 168 atoms, with no surface and no hydrogen of their own. A learned potential cooled each from a melt, at 10 K/ps from 1,900 to 700 K, at no pressure. 2 more of this film's cells were dropped for beginning to crystallise. r²SCAN relaxed the cells to zero pressure, though a cube keeps a shear stress of about 1 GPa, and aged them: it put a vacancy (neutral, and +2) or a proton at each O, or a hydride beside each metal atom, relaxed, undid that and relaxed again, and kept any form that was over 0.04 eV lower with no O–O or metal–metal bond. A wider search can still find lower ones. A sputtered or ALD film isn't made so, and its structure may differ.", "known_errors": "Against PySCF's r²SCAN with all electrons in 11 small molecules, the gradients at In, Ga and Zn were on average 10 to 12% too small with the usual potentials, and 2 to 4% with semicore ones, which free the next s and p shells. With either they were about 4% too small at O, and 3% too large at H. In four cells of amorphous InGaZnO₄, semicore potentials raised In's by 10%, Ga's by 9% and Zn's by 4%. No value here is corrected for that. In five defects' cells with the usual potentials, a cutoff of 600 eV or four k-points moved an element's in r²SCAN by under 1% on average. No larger cell was tried, and no second code has repeated a film.", "lab_check": "Against seven measured couplings of Zn, Ga and O in crystalline oxides and hydroxides, r²SCAN's median miss was 20%, which misses our bar of 15%, LAK's 20% and HSE06's 18%. r²SCAN's were 20 to 26% too small at three Ga, 43% at the one Zn, and up to 17% too large at three O. With semicore potentials, which we tried afterwards, its median miss was 18%. We found none at In or H, or in a film.", "series": "Quadrupole couplings: added H atoms in amorphous In–Ga–Zn oxide (In:Ga:Zn = 4:2:3)", "cell": {"name": "cell 5, site 95", "atoms_with_no_defect": "In32 Ga16 Zn24 O96", "side_Å": 12.91, "film's_density_g/cm³": 6.04}, "charge": "−1", "hydrogen_is": "H on metal", "atoms_within_4_Å_of_the_defect_or_described_below,_by_their_numbers_in_this_cell,_xyz_in_Å": "H 168: 0.00 0.00 0.00; In 17: -0.20 1.77 0.41; In 22: 0.27 -1.96 -0.83; Zn 50: 0.13 -1.14 2.19; O 133: -1.69 -1.33 -1.24; O 155: 0.45 0.80 2.32; O 113: 1.46 -1.88 0.84; Ga 45: -2.51 -0.39 0.05; O 79: 1.84 -0.68 -1.73; O 122: -2.27 1.38 -0.23; O 107: -1.86 -1.08 1.63; O 74: 0.58 2.24 -1.50; Zn 60: 3.03 -0.89 0.00; O 95: 3.19 1.05 0.41; In 28: 2.57 1.52 -1.73; In 10: 2.51 0.89 2.47; O 132: 1.20 3.26 1.19; O 102: -0.67 -3.64 0.25; In 5: -0.29 1.75 -3.32; O 146: 0.03 -2.56 -2.93", "about_this_form": ["This form came from a search for H on metal, which usually isn't the lowest at this charge: in r²SCAN a hydroxyl beside a metal–metal bond is often lower."], "nuclei": [{"nucleus": "²H of atom 168", "is": "an H on metal", "neighbours_(and_how_many_O_each_metal_has)": "In at 1.83 Å (5 O), In at 2.14 Å (5 O); nearest O at 2.48 and 2.49 Å", "C_Q_MHz": {"r²SCAN": 0.06, "LAK": 0.062, "HSE06": 0.061}, "η": {"r²SCAN": 0.02, "LAK": 0.02, "HSE06": 0.01}}, {"nucleus": "¹⁷O of atom 132", "is": "the most changed O within 4 Å", "neighbours_(and_how_many_O_each_metal_has)": "Ga at 1.82 Å (4 O), Ga at 1.93 Å (5 O), In at 2.19 Å (5 O)", "from_the_defect_Å": 3.68, "in_the_perfect_film": "Ga at 1.84 Å (4 O), Ga at 1.98 Å (5 O), In at 2.23 Å (5 O), In at 2.43 Å (6 O)", "moved_from_there_Å": 0.07, "in_the_perfect_film_in_r²SCAN": {"C_Q_MHz": -2.59, "η": 0.62}, "C_Q_MHz": {"r²SCAN": 3.95, "LAK": 3.68, "HSE06": 4.13}, "η": {"r²SCAN": 0.7, "LAK": 0.72, "HSE06": 0.69}}, {"nucleus": "¹¹⁵In of atom 17", "is": "the nearest metal to an H on metal", "neighbours": "O at 2.12, 2.19, 2.21, 2.24 and 2.30 Å; H at 1.83 Å; nearest metal Ga at 3.14 Å", "from_the_defect_Å": 1.83, "in_the_perfect_film": "O at 2.04, 2.07, 2.11, 2.19 and 2.23 Å; nearest metal Ga at 3.09 Å", "moved_from_there_Å": 0.2, "in_the_perfect_film_in_r²SCAN": {"C_Q_MHz": 170, "η": 0.83}, "C_Q_MHz": {"r²SCAN": -178, "LAK": -177, "HSE06": -185}, "η": {"r²SCAN": 0.84, "LAK": 0.83, "HSE06": 0.83}}], "other_atoms_within_4_Å": {"columns": "the atom (and its neighbours), its distance from the defect in Å, C_Q in MHz in the perfect film in r²SCAN, the same here in r²SCAN, LAK and HSE06, and η here in r²SCAN", "rows": ["In 22 (5 O and 1 H, was 5 O) 2.14 302 -261 -260 -275 0.98", "Zn 50 (4 O, was 5 O) 2.47 -18.1 -15.6 -16.0 -15.8 0.17", "O 133 (In2Ga) 2.48 4.70 4.76 4.41 5.02 0.34", "O 155 (In2GaZn, was In2Zn) 2.49 3.51 -1.93 -1.87 -2.02 0.48", "O 113 (In2Zn2) 2.53 2.49 2.72 2.55 2.88 0.61", "Ga 45 (4 O) 2.54 17.3 24.0 24.3 24.8 0.44", "O 79 (In3Zn) 2.62 3.71 3.78 3.56 4.01 0.63", "O 122 (InGaZn) 2.67 6.12 5.93 5.57 6.11 0.07", "O 107 (InGaZn2) 2.70 -4.53 -4.74 -4.63 -4.79 0.51", "O 74 (In3) 2.76 5.20 4.57 4.19 4.83 0.30", "Zn 60 (5 O) 3.16 -9.6 -13.9 -14.0 -14.5 0.14", "O 95 (In2Zn2) 3.38 3.56 3.62 3.44 3.75 0.43", "In 28 (6 O) 3.45 -195 -194 -192 -204 0.95", "In 10 (5 O, was 6 O) 3.64 -314 210 208 222 0.42", "O 102 (In3Zn) 3.71 -1.98 -1.66 -1.57 -1.74 0.64", "In 5 (5 O) 3.76 128 154 152 162 0.13", "O 146 (In3Ga) 3.89 0.87 0.93 0.89 -0.97 0.94"]}, "run_times": ["r²SCAN ground state, with core levels and field gradients, in VASP, 2 runs (168 to 169 atoms): 657 to 715 s each on 16 vCPUs (AMD EPYC).", "LAK ground state, with core levels and field gradients, in VASP (169 atoms): 1,014 s on 16 vCPUs (AMD EPYC).", "HSE06 ground state, with core levels and field gradients, in VASP (169 atoms): 3,109 s on 16 vCPUs (Intel Xeon)."]}